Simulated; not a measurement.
{"formula": "Ca6Ge2NF", "space_group": "Fm-3m", "property": "lattice thermal conductivity", "of": {"temperature_K": 300}, "method": {"name": "harmonic phonons by finite displacements in r²SCAN", "program": "Our DFT code for the forces and phonopy 4.13 for the interpolation, with our own scripts for the force constants and sums", "known_error": "In our tests of r²SCAN, 11 of 136 crystals with a measured structure had an imaginary mode, and in 7 crystals whose lowest mode was at 20i to 73i cm⁻¹, VASP's lay within 9 cm⁻¹ of it."}, "caution": "Some of these results are doubtful; see the notes after them.", "values": {"conductivity_W_per_m_K": null}, "structure": {"cell": {"a": 9.545}, "sites": [["Ca", "24e", 0.2424, 0, 0], ["Ge", "8c", 0.25, 0.25, 0.25], ["N", "4a", 0, 0, 0], ["F", "4b", 0.5, 0.5, 0.5]], "relaxed_in": "r²SCAN", "starting_structure": "a calculated one from the Alexandria database"}, "ground_state": {"method": "r²SCAN", "program": "our DFT code", "energy_above_hull_meV_per_atom": 0, "magnetic_order": "none"}, "notes_on_the_results": {"notes": ["No conductivity was calculated, since the Boltzmann equation needs every phonon to be real.", "There are imaginary modes at 2 of the 3 wavevectors that were calculated. The lowest calculated mode is 60i cm⁻¹ at Γ. It has 100% of its kinetic energy on Ca. Ca moves furthest. So the crystal would distort at 0 K, unless zero-point motion prevents it. Heat can make such a structure stable, which harmonic phonons can't show.", "The remaining notes are on the crystal's structure and ground state.", "In r²SCAN, a gap as narrow as this crystal's is often half the real one, or less."]}, "run_times": {"this_property": ["Our DFT code, r²SCAN single point (10 atoms, 6×6×6 k-mesh): 11 s on 4 vCPUs (AMD EPYC).", "Our DFT code, r²SCAN single point, 12 runs: from 10 s (10 atoms, 6×6×6 k-mesh) to 29 s (20 atoms, 108 k-points) on 16 vCPUs (AMD EPYC), summing to 4.5 min.", "Our DFT code, r²SCAN DFPT permittivity and Born charges with their ground state (10 atoms, 6×6×6 k-mesh, 13×13×13 k-mesh for the density and further k-points of its own for the field's response): 66 s on 16 vCPUs (AMD EPYC).", "phonopy, phonon spectrum and thermal properties from given force constants (10 atoms): 2 s on 4 vCPUs (AMD EPYC).", "phonopy, phonon density of states from given force constants (10 atoms): 2 s on 4 vCPUs (AMD EPYC).", "Together these used 90 vCPU-minutes."]}}